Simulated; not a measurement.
{"formula": "Zr2RuRh", "space_group": "P4/mmm", "property": "electric field gradients and quadrupole couplings", "method": {"name": "r²SCAN", "program": "dft", "known_error": "In our tests on 74 crystals, 83 quadrupole couplings of various elements lay typically 10% from the measured ones, and within 25% four times in five, though small ones can be far off."}, "notes": ["The gradients are for atoms at rest. Vzz is the tensor's principal value of largest size. A coupling is the size of eQVzz/h, for the isotope's tabulated quadrupole moment Q (Stone, IAEA, INDC(NDS)-0833, 2021)."], "caution": "Some of these results are doubtful; see the notes after them.", "values": {"sites": {"Zr": {"Vzz_1e21_V_per_m2": 1.37, "asymmetry": 0.59, "isotope": "91Zr", "quadrupole_coupling_size_MHz": 5.83, "highest_NQR_line_MHz": 1.65}, "Ru": {"Vzz_1e21_V_per_m2": -2.01, "asymmetry": 0.0, "Vzz_axis": "along c", "isotope": "101Ru", "quadrupole_coupling_size_MHz": 22.4, "highest_NQR_line_MHz": 6.71}, "Rh": {"Vzz_1e21_V_per_m2": 0.92, "asymmetry": 0.0}}}, "structure": {"cell": {"a": 4.615, "c": 3.28}, "sites": [["Zr", "2e", 0, 0.5, 0.5], ["Ru", "1a", 0, 0, 0], ["Rh", "1c", 0.5, 0.5, 0]], "relaxed_in": "r²SCAN", "starting_structure": "a calculated one from the Alexandria database"}, "ground_state": {"method": "r²SCAN", "program": "dft", "energy_above_hull_meV_per_atom": 48, "magnetic_order": "none"}, "notes_on_the_results": {"notes": ["By Löwdin's projections, Ru's d orbitals hold 7.45 electrons, and dxy + dx²−y² − (dxz + dyz)/2 − dz² is +0.02, with z along the axis of Vzz. These counts move charge from anions to cations, so they compare only between sites with like neighbours, and to about 0.03 electron. A positive imbalance makes Vzz more positive, but uneven p orbitals, which aren't counted, often outweigh it.", "At Zr and Rh, a coarser mesh of k-points may change the gradient by up to a quarter, or by 0.04 × 10²¹ V/m² where it is small."]}, "run_times": {"this_property": ["r²SCAN single point with electric field gradients (4 atoms, 13,872 k-points): 16 s on 16 vCPUs (Intel Xeon).", "r²SCAN single point with electric field gradients (4 atoms, 5,508 k-points): 28 s on 4 vCPUs (Intel Xeon).", "r²SCAN single point (4 atoms, 2,800 k-points): 57 s on 4 vCPUs (Intel Xeon).", "Together these used 9.9 vCPU-minutes."]}}